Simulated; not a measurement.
{"formula": "Na3TiF6", "space_group": "P2_1/c", "property": "electric field gradients and quadrupole couplings", "method": {"name": "r²SCAN+U (U = 1.4 eV on Ti)", "program": "dft", "known_error": "In our tests on 74 crystals, none a known magnet or with a U, 83 quadrupole couplings lay typically 10% from the measured ones, but small ones can be far off, and in four salts with nearly degenerate d orbitals Fe's Mössbauer splittings were mostly 1.6 to 3 times too large."}, "notes": ["The gradients are for atoms at rest. Vzz is the tensor's principal value of largest size. A coupling is the size of eQVzz/h, for the isotope's tabulated quadrupole moment Q (Stone, IAEA, INDC(NDS)-0833, 2021). A site's number counts its element's sites in the structure's order.", "The gradients are those of the magnetic state, whose order, uneven filling of the orbitals or slight distortion can give a site a gradient or an asymmetry that the structure's symmetry forbids. Where it makes a site's atoms differ, the largest is given. An NQR line leaves out the hyperfine field of that order, which would split it.", "The remaining notes are on the crystal's structure and ground state.", "In our tests on five chlorides and bromides, the gap in r²SCAN with a U was up to 1.5 eV too narrow. We have tested no fluoride, whose gap may be several eV too narrow.", "r²SCAN+U can choose the wrong magnetic order, or give one to a crystal that really has none.", "A U can give moments to a compound with one d electron that really has none, as it does the metal SrVO₃, and VO₂, whose ions really pair."], "caution": "The crystal's structure or ground state is in some doubt; see the notes after the results.", "values": {"sites": {"Na1": {"Vzz_1e21_V_per_m2": -0.69, "asymmetry": 0.34, "Vzz_axis": "at 16° to its shortest bond (to F)", "isotope": "23Na", "quadrupole_coupling_size_MHz": 1.74, "highest_NQR_line_MHz": 0.887}, "Na2": {"Vzz_1e21_V_per_m2": -0.91, "asymmetry": 0.75, "Vzz_axis": "at 75° to its shortest bond (to F)", "isotope": "23Na", "quadrupole_coupling_size_MHz": 2.28, "highest_NQR_line_MHz": 1.24}, "Ti": {"Vzz_1e21_V_per_m2": 8.29, "asymmetry": 0.19, "isotope": "49Ti", "quadrupole_coupling_size_MHz": 49.5, "highest_NQR_line_MHz": 10.6}, "F1": {"Vzz_1e21_V_per_m2": 3.79, "asymmetry": 0.53}, "F2": {"Vzz_1e21_V_per_m2": 3.68, "asymmetry": 0.34}, "F3": {"Vzz_1e21_V_per_m2": 4.0, "asymmetry": 0.44}}}, "structure": {"cell": {"a": 5.527, "b": 5.71, "c": 9.615, "beta": 123.78}, "sites": [["Na", "2a", 0, 0, 0], ["Na", "4e", 0.2265, 0.0605, 0.7417], ["Ti", "2d", 0.5, 0, 0.5], ["F", "4e", 0.1471, 0.1768, 0.443], ["F", "4e", 0.2563, 0.7202, 0.4246], ["F", "4e", 0.3923, 0.0635, 0.2668]], "relaxed_in": "r²SCAN+U (U = 1.4 eV on Ti)", "starting_structure": "a calculated one from the Materials Project"}, "ground_state": {"method": "r²SCAN+U", "program": "dft", "energy_above_hull_meV_per_atom": 0, "magnetic_order": "ferromagnetic", "kind_of_order_is_decided_in_this_method": false}, "notes_on_the_results": {"notes": ["The remaining notes are on the crystal's structure and ground state.", "The magnetic order is undecided, since the lowest states are too close to rank with confidence.", "The electrons with a U may settle in several states, and this is the lowest that a search found in this cell."]}, "run_times": {"this_property": ["r²SCAN+U single point with electric field gradients (20 atoms, 168 k-points, spin-polarised): 51 s on 16 vCPUs (Intel Xeon)."]}}